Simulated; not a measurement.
{"formula": "Rb3NpTi2O8", "space_group": "P-3m1", "property": "magnetic ground state among collinear orders", "method": {"name": "r²SCAN", "program": "dft", "known_error": "On compounds of Ce, Yb and the actinides in our tests, it told rightly whether a magnet has a net moment or is an antiferromagnet in 29 of 41, and gave moments to 30 of 43 that have no magnetic order."}, "notes": ["The moments are spins alone, and a site's is that within a sphere whose radius is about 0.4 of its atom's shortest bond.", "The values with spin–orbit coupling rest on a further run, with no atom moved and the spins started along c. All the others leave it out. A small change in an actinide's spin doesn't show that the coupling matters little.", "A partly filled 5f shell has several states in r²SCAN, and a calculation can end in one that is up to 0.1 eV per atom above the lowest, with another gap and another ranking of the magnetic orders.", "The moments on neptunium are the spins alone, without the orbital moment, which opposes the spin and is usually as large or larger. The real moments on neptunium, and their order, may be quite different, or they may vanish.", "r²SCAN puts the filled 5f levels of neptunium too high and the empty ones too low, so the real gap may be much wider than r²SCAN's, as it was by 1.5 to 2 eV in our tests of three dioxides.", "With spin–orbit coupling a gap in r²SCAN is usually too narrow, so it needn't be nearer the real one than the gap without."], "caution": "Some of these results are doubtful; see the notes after them.", "values": {"magnetic_order": "ferromagnetic", "kind_of_order_is_decided_in_this_method": false, "net_moment_μB_per_formula_unit": 2.0, "magnetisation_T": 0.092, "site_moments_μB": {"Np": 1.81}, "with_spin_orbit": {"sizes_of_spin_moments_μB": {"Np": 1.69}, "net_spin_moment_μB_per_formula_unit": 1.9}, "without_it_on_the_same_k_points": {"sizes_of_spin_moments_μB": {"Np": 1.81}, "net_spin_moment_μB_per_formula_unit": 2.0}, "list_of_orders": [{"order": "parallel spins", "energy_meV_per_magnetic_atom": 0}, {"order": "spins opposed in none of the Np–Np pairs at 6.05 Å and all at 7.97 Å", "energy_meV_per_magnetic_atom": 0.0}, {"order": "spins opposed in 2/3 of the Np–Np pairs at 6.05 Å and all at 7.97 Å", "energy_meV_per_magnetic_atom": 0.4}, {"order": "spins opposed in 2/3 of the Np–Np pairs at 6.05 Å and none at 7.97 Å", "energy_meV_per_magnetic_atom": 0.4}]}, "structure": {"cell": {"a": 6.045, "c": 7.967}, "sites": [["Rb", "1a", 0, 0, 0], ["Rb", "2d", "1/3", "2/3", 0.2856], ["Np", "1b", 0, 0, 0.5], ["Ti", "2d", "1/3", "2/3", 0.7374], ["O", "2d", "1/3", "2/3", 0.95], ["O", "6i", 0.1654, 0.8346, 0.658]], "relaxed_in": "r²SCAN", "starting_structure": "a calculated one from the Alexandria database"}, "ground_state": {"method": "r²SCAN", "program": "dft", "energy_above_hull_meV_per_atom": 66}, "notes_on_the_results": {"notes": ["By their coarse meshes of k-points, the list's energies can be several meV off.", "The lowest orders that were compared lie within 1 meV per magnetic atom of each other, so in this method the crystal would order only below about 10 K, if at all, unless other pairs of spins couple more strongly.", "The magnetic order is undecided, since the lowest states are too close to rank with confidence. One of them has opposed spins and no net moment, and the values are for another.", "This is the lowest state found from five collinear starts. The list's distances and energies, per Np, are from rougher runs with fewer k-points, on the structure relaxed from parallel spins. With the full k-points, and relaxed only where that promised a gain, the best other state lies within 0.1 meV per Np of it. In the rougher runs, an opposed order at +0.4 meV per Np has a gap in r²SCAN that is 0.22 eV wider than parallel spins'. The list leaves out the state without moments, which lies at +705.", "A run with spin–orbit coupling can settle in several states, so it was started both afresh and from the saved density of a run without the coupling. The start from the density gives the values with the coupling, since it ended 203 meV per Np atom below the fresh start, which had a gap of 0.12 eV. These starts can't rule out a still lower state. Each run that read the density was on the DFT code, and its time includes a repeat of the run that saved it."]}}